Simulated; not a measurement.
{"formula": "Li4Gd3Pb4", "space_group": "Immm", "property": "electric field gradients and quadrupole couplings", "method": {"name": "r²SCAN", "program": "dft", "known_error": "In our tests on 74 crystals, none a known magnet or with a U, 83 quadrupole couplings lay typically 10% from the measured ones, but small ones can be far off, and in four salts with nearly degenerate d orbitals Fe's Mössbauer splittings were mostly 1.6 to 3 times too large."}, "notes": ["The gradients are for atoms at rest. Vzz is the tensor's principal value of largest size. A coupling is the size of eQVzz/h, for the isotope's tabulated quadrupole moment Q (Stone, IAEA, INDC(NDS)-0833, 2021). A site's number counts its element's sites in the structure's order.", "Spin–orbit coupling is left out, which can move the gradients at and beside Gd and Pb. In our tests it moved some heavy elements' by next to nothing, and Bi's in Bi₂Se₃ by over half.", "The gradient at Gd1 and Gd2 is less sure than the known error says: in our tests on three metals, Gd's was 0.4 to 1.6 times the measured one.", "We haven't compared a gradient at Pb1 and Pb2 with measurement, so the known error doesn't cover it.", "The gradients are those of the magnetic state, whose order, uneven filling of the orbitals or slight distortion can give a site a gradient or an asymmetry that the structure's symmetry forbids. Where it makes a site's atoms differ, the largest is given. An NQR line leaves out the hyperfine field of that order, which would split it.", "The remaining notes are on the crystal's structure and ground state.", "r²SCAN can choose the wrong magnetic order in a metal."], "structure": {"cell": {"a": 4.669, "b": 7.257, "c": 15.338}, "sites": [["Li", "8l", 0, 0.3096, 0.3259], ["Gd", "2a", 0, 0, 0], ["Gd", "4j", 0.5, 0, 0.3728], ["Pb", "4h", 0, 0.2055, 0.5], ["Pb", "4i", 0, 0, 0.2144]], "relaxed_in": "r²SCAN", "starting_structure": "a guess, made by putting other elements into another crystal's structure, and relaxing or resizing it with learned potentials"}, "values": {"sites": {"Li": {"Vzz_1e21_V_per_m2": 0.04, "asymmetry": 0.13, "Vzz_axis": "towards a neighbouring Pb", "isotope": "7Li", "quadrupole_coupling_size_MHz": 0.043, "highest_NQR_line_MHz": 0.021}, "Gd1": {"Vzz_1e21_V_per_m2": 6.8, "asymmetry": 0.17, "isotope": "155Gd", "quadrupole_coupling_size_MHz": 209, "highest_NQR_line_MHz": 105}, "Gd2": {"Vzz_1e21_V_per_m2": 7.17, "asymmetry": 0.36, "isotope": "155Gd", "quadrupole_coupling_size_MHz": 220, "highest_NQR_line_MHz": 112}, "Pb1": {"Vzz_1e21_V_per_m2": 39.8, "asymmetry": 0.18}, "Pb2": {"Vzz_1e21_V_per_m2": 27.1, "asymmetry": 0.02}}}, "ground_state": {"method": "r²SCAN", "program": "dft", "energy_above_hull_meV_per_atom": 0, "magnetic_order": "antiferromagnetic"}, "notes_on_the_results": {"notes": ["Among the atoms of Li, Vzz lies along 2 different directions.", "At Gd1, Gd2, Pb1 and Pb2, a coarser mesh of k-points may change the gradient by up to a quarter, or by 0.04 × 10²¹ V/m² where it is small."]}, "run_times": {"this_property": ["r²SCAN single point with electric field gradients, 2 runs (22 atoms, spin-polarised): 66 s (210 k-points) and 2.0 min (360 k-points) on 16 vCPUs (Intel Xeon)."]}}